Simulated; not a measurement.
{"formula": "Ca2Pt3O8", "space_group": "R-3m", "property": "point defect", "of": {"defect": "interstitial H"}, "method": {"name": "HSE06 supercell at one k-point, with the atoms held where r²SCAN left them after a search in PBEsol, and corrected for its size", "program": "VASP 6.6.1, with our DFT code for the band gap and the permittivities, and pydefect 0.10.1 for the correction", "known_error": "This sort of defect wasn't checked systematically, but donors' levels deeper than 0.1 eV were 0.3 eV from measured ones on average, and anion vacancies' 0.5 eV."}, "notes": ["Charges from +1 to −1 were calculated, in a supercell of 78 atoms whose images lie 10.8 Å apart. There, at one mean-value k-point, away from Γ, VASP relaxed 14 defect structures with PBEsol, and then, with r²SCAN, the best at each charge that the defect held. A relaxation stops, often at its first step in the second functional, once it is predicted to gain under 4 meV more in the first or 8 meV in the second, and that gain is counted. One that runs out of steps may have up to 50 meV left. The size correction (after Kumagai and Oba) uses a static permittivity of 7.4 to 9.5 by axis.", "Only its likeliest places were calculated, so a lower one may have been missed. Only the nearest neighbours are listed, so longer bonds may be left out.", "In such a compound of Pt, HSE06's gap may be too wide as well as too narrow, and the levels' depths err with it.", "The remaining notes are on the crystal's structure and ground state.", "In our tests on compounds of Rh, Ir, Pd, Pt or Au with oxygen or a halogen, the gap in r²SCAN was typically 30 to 50% narrower than HSE06's, which may itself be too wide."], "caution": "The crystal's structure or ground state is in some doubt; see the notes after the results.", "structure": {"cell": {"a": 6.223, "c": 15.366}, "sites": [["Ca", "6c", 0, 0, 0.3548], ["Pt", "9d", 0.5, 0, 0.5], ["O", "6c", 0, 0, 0.1045], ["O", "18h", 0.149, 0.851, 0.2377]], "relaxed_in": "r²SCAN", "starting_structure": "a measured one from the Crystallography Open Database"}, "values": {"host_band_gap_eV": 2.91, "stable_charges": [1, -1], "transition_levels": [{"charges": "+1/-1", "above_valence_band_eV": 1.61, "below_conduction_band_eV": 1.31}]}, "ground_state": {"method": "r²SCAN", "program": "our DFT code", "energy_above_hull_meV_per_atom": 0, "magnetic_order": "none"}, "notes_on_the_results": {"notes": ["VASP then ran HSE06 on three of the defect's structures and on the perfect cell, with the atoms held. Those are the states that were stable in r²SCAN or might become so, and the hybrid hasn't tested any other charge. The valence-band top is the perfect cell's highest level, moved by r²SCAN's step from its k-point to the true top, and the gap of 2.9 eV is HSE06's by our DFT code. These values leave out spin–orbit coupling, which widens the ground state's gap by 0.06 eV.", "As the Fermi level rises through the gap, the defect's charge goes from +1 to −1. (+1/−1) lies 1.61 eV above the valence-band top and 1.31 eV below the conduction-band bottom. It takes more than one electron at once (negative U), and there the charge 0 lies 0.44 eV higher.", "Counting from the valence-band top, the study from r²SCAN's energies, in the same gap, has (+1/−1) at 1.55 eV.", "At a charge of +1, it has 1 O at 1.00 Å. At a charge of −1, it has 1 O at 1.09 Å, and 2 O atoms have moved 0.6 to 0.7 Å away from it.", "The remaining notes are on the crystal's structure and ground state.", "Learned potentials relaxed some other structures of this formula and put them higher, and DFT didn't calculate them, so one may still be lower."]}, "run_times": {"this_property": ["Our DFT code, r²SCAN single point (13 atoms, 4×4×4 k-mesh): 6 s on 4 vCPUs (AMD EPYC).", "Our DFT code, HSE06 single point with band energies (13 atoms, 108 k-points, bands at 2 k-points): 61 s on 16 vCPUs (AMD EPYC).", "Our DFT code, r²SCAN single point with band energies (13 atoms, 5×5×5 k-mesh, bands at 4 k-points): 7 s on 4 vCPUs (AMD EPYC).", "Our DFT code, r²SCAN DFPT Γ-point phonons, permittivity and Born charges with their ground state (13 atoms, 108 k-points, further k-points of its own for the field's response): 32 s on 16 vCPUs (AMD EPYC).", "pydefect, finite-size charge corrections, 16 runs: 2 to 3 s each on 4 vCPUs (AMD EPYC), summing to 37 s.", "Its runs, timed or not, include those on the perfect crystal, and the semilocal search for the defect's structures."]}}